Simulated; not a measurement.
{"formula": "BaPtGe3", "space_group": "I4mm", "property": "surface energy and work function", "of": {"face": "(1 0 0)", "termination": "BaPtGe3, with BaPtGe3 at 2.29 Å beneath it as cut"}, "method": {"name": "r²SCAN on a slab", "program": "dft", "known_error": "In our r²SCAN tests, work functions were 0.2 eV too low on average and up to 0.7 (37 faces of 16 crystals), and five elements' mean surface energies within 21% of measurement; compounds' are untested."}, "notes": ["The surface stress is rough: in our test on one face of a metal, it went from 0.8 to 1.9 N/m with the mesh and the thickness.", "The cut breaks 16.9 Ba–Ge (3.40 to 3.48 Å), 8.5 Ba–Pt (3.59 Å), 4.2 Ge–Ge (2.74 Å) and 4.2 Pt–Ge (2.54 Å) bonds per nm², for the two new faces together.", "The slab is bare and stoichiometric. A learned potential (PET-OMat) chose its cut and starting positions, from which r²SCAN relaxed it. A reconstruction may have been missed, and no other thickness was tried.", "The values leave out spin–orbit coupling."], "values": {"surface_energy_J_per_m2": 0.77, "work_function_eV": 3.66, "tensile_surface_stress_averaged_over_directions_N_per_m": 1.6, "outer_atoms_move_out_from_slab_middle_A": {"Ge": {"least": -0.04, "greatest": 0.1}, "Ba": 0.1, "Pt": -0.28}}, "structure": {"cell": {"a": 4.588, "c": 10.292}, "sites": [["Ba", "2a", 0, 0, 0], ["Pt", "2a", 0, 0, 0.3507], ["Ge", "2a", 0, 0, 0.5993], ["Ge", "4b", 0, 0.5, 0.2453]], "relaxed_in": "r²SCAN", "starting_structure": "a measured one from the Crystallography Open Database", "slab": {"atoms": 30, "thickness_A": 13.8, "surface_cell": {"a": 4.59, "b": 10.29, "gamma": 90.0}}}, "ground_state": {"method": "r²SCAN", "program": "dft", "energy_above_hull_meV_per_atom": 0, "magnetic_order": "none"}, "run_times": {"this_property": ["The learned potential PET-OMat, first guess at the structure, which DFT may not use (5 atoms): 11 s on 4 vCPUs (AMD EPYC).", "The learned potential PET-OMat, screening and relaxations of candidate slabs, 3 runs (at most 112 atoms): from 27 s (1 face) to 2.1 min (12 faces) on 16 vCPUs (AMD EPYC), summing to 3.0 min.", "r²SCAN relaxation in a fixed cell, 5 runs (cell with vacuum): from 15 s (15 atoms, 64 k-points, 4 steps) to 2.3 min (40 atoms, 30 k-points, 5 steps) on 16 vCPUs (AMD EPYC), summing to 5.3 min.", "r²SCAN single point, 7 runs: from 34 s (5 atoms, 2,088 k-points) to 2.5 min (40 atoms, 63 k-points, cell with vacuum) on 16 vCPUs (AMD EPYC), summing to 7.8 min.", "r²SCAN single point, 3 runs: from 57 s (15 atoms, 144 k-points, cell with vacuum) to 99 s (5 atoms, 2,304 k-points) on 4 vCPUs (AMD EPYC), summing to 3.9 min.", "Together these used 4.6 vCPU-hours.", "These runs were for 5 cuts of its faces together."]}}